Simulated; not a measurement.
{"formula": "WMo2Te2S4", "space_group": "P3m1", "property": "relaxed structure and formation energy", "method": {"name": "r²SCAN+rVV10", "program": "our DFT code", "known_error": "On layered crystals in our tests, it missed measured formation enthalpies by 0.08 eV per atom and volumes by 1.9% on average. Its competing phases and elements may have used any of our builds. Put on one zero, their energies agreed within 0.13 meV per atom in nine of ten, but about one magnetic run in fifty ended in another state."}, "notes": ["The values with spin–orbit coupling rest on a further run, with no atom moved. All the others leave it out. In our tests on six compounds, our DFT code and VASP differed by 0.01 eV per atom on average in the coupling's effect on the formation energy.", "The hull is built from a list of measured and predicted phases of these elements, in the same method. Most of those were relaxed by a learned potential and then loosely by DFT, which in a few left the potential's cell as it was.", "In our tests the cohesive energies of 22 transition metals missed by 0.4 eV per atom on average, and a compound carries its elements' errors in proportion.", "A label such as Mo1 counts that element's sites, in the structure's order.", "The formation energy is relative to bcc W, bcc Mo, trigonal Te and orthorhombic S₈."], "caution": "Some of these results are doubtful; see the notes after them.", "structure": {"cell": {"a": 3.279, "c": 20.248}, "sites": [["W", "1a", 0, 0, 0], ["Mo", "1b", "1/3", "2/3", 0.3036], ["Mo", "1b", "1/3", "2/3", 0.6661], ["Te", "1a", 0, 0, 0.5722], ["Te", "1a", 0, 0, 0.7601], ["S", "1a", 0, 0, 0.2284], ["S", "1a", 0, 0, 0.3787], ["S", "1b", "1/3", "2/3", 0.0754], ["S", "1b", "1/3", "2/3", 0.9245]], "relaxed_in": "r²SCAN+rVV10", "before_relaxation": {"source": "a calculated one from the Alexandria database", "space_group": "P3m1", "cell": {"a": 3.299, "c": 22.338}, "sites": [["W", "1a", 0, 0, 0], ["Mo", "1b", "1/3", "2/3", 0.3097], ["Mo", "1b", "1/3", "2/3", 0.664], ["Te", "1a", 0, 0, 0.5782], ["Te", "1a", 0, 0, 0.7499], ["S", "1a", 0, 0, 0.2413], ["S", "1a", 0, 0, 0.3782], ["S", "1b", "1/3", "2/3", 0.0688], ["S", "1b", "1/3", "2/3", 0.9312]]}}, "values": {"formation_energy_eV_per_atom": -0.652, "energy_above_hull_meV_per_atom": 86, "cohesive_energy_eV_per_atom": 4.84, "band_gap_eV": 0.0, "states_at_fermi_level_per_eV_per_atom": 0.07, "unenhanced_sommerfeld_coefficient_mJ_per_K2_per_mol_of_atoms": 0.15, "density_g_per_cm3": 6.69, "volume_Å3_per_atom": 20.95, "magnetic_order": "none", "formation_energy_with_spin_orbit_eV_per_atom": -0.64, "band_gap_with_spin_orbit_eV": 0.0, "states_at_fermi_level_with_spin_orbit_per_eV_per_atom": 0.07, "dimensions_of_bonding": 2, "is_polar": true, "nearest_neighbours_Å": {"Mo–S": 2.43, "W–S": 2.43, "Mo–Te": 2.68}, "neighbours": {"W": "6 S at 2.43 Å and 6 W at 3.28 Å [WS₆ trigonal prism]", "Mo1": "6 S at 2.43 Å and 6 Mo at 3.28 Å [MoS₆ trigonal prism]", "Mo2": "6 Te at 2.68 Å and 6 Mo at 3.28 Å [MoTe₆ trigonal prism]", "Te1 and Te2": "3 Mo at 2.68 Å", "S1 and S2": "3 Mo at 2.43 Å", "S3 and S4": "3 W at 2.43 Å"}, "lowest_mixture_of_other_formulas": [{"formula": "MoS2", "space_group": "P6_3/mmc", "share_of_atoms": 0.333, "formation_energy_eV_per_atom": -0.991, "structure_is_from": "the Materials Project"}, {"formula": "MoTe2", "space_group": "P6_3/mmc", "share_of_atoms": 0.333, "formation_energy_eV_per_atom": -0.306, "structure_is_from": "the Materials Project"}, {"formula": "WS2", "space_group": "P6_3/mmc", "share_of_atoms": 0.333, "formation_energy_eV_per_atom": -0.916, "structure_is_from": "the Materials Project"}], "energy_above_that_mixture_meV_per_atom": 86}, "notes_on_the_results": {"notes": ["DFT reaches this structure both by itself and after a learned potential has taken the relaxation's first steps. No distortion of lower symmetry was looked for, except any that an order of spins or orbitals brings, so the crystal may be unstable against one.", "The states at the Fermi level are averaged over about 0.1 eV. Its bands overlap so little that this average may be what gives it most of them, so they and the Sommerfeld coefficient are only rough.", "Through its 6 S, W shares edges with 6 W. Through its 6 S, Mo1 shares edges with 6 Mo. Through its 6 Te, Mo2 shares edges with 6 Mo.", "The strongest bonds, judged by their lengths, form layers, and the shortest contact between those is S–S at 3.63 Å.", "No lower state came from starting with parallel spins.", "Any gap is under 0.05 eV, as the valence and conduction bands touch or nearly do.", "With spin–orbit coupling it has no gap, as the valence and conduction bands touch. Without it there is none, as they touch.", "Its bands, in r²SCAN+rVV10, touch or overlap only slightly, and that functional can close a real gap."]}, "run_times": {"relaxation_and_ground_state": ["The learned potential PET-MAD, first guess at the structure, which DFT may not use (9 atoms): 15 s on 4 vCPUs (AMD EPYC).", "Our DFT code, r²SCAN+rVV10 single point, 6 runs (9 atoms): from 15 s (98 k-points, spin-polarised) to 23 s (225 k-points, spin-polarised, light settings) on 4 vCPUs (AMD EPYC), summing to 1.8 min.", "Our DFT code, r²SCAN+rVV10 relaxation, 3 runs (9 atoms): from 8 s (450 k-points, 2 steps) to 12 s (242 k-points, 4 steps) on 16 vCPUs (AMD EPYC), summing to 32 s.", "Our DFT code, r²SCAN+rVV10 relaxation, 2 runs (9 atoms): 13 s (49 k-points, 6 steps) and 16 s (98 k-points, 4 steps) on 4 vCPUs (AMD EPYC).", "Our DFT code, r²SCAN+rVV10 single point with band energies, 3 runs (9 atoms, 288 k-points): from 9 s (bands at 54 k-points) to 21 s (bands at 481 k-points) on 16 vCPUs (AMD EPYC), summing to 43 s.", "Our DFT code, r²SCAN+rVV10 single point with band energies (9 atoms, 288 k-points, bands at 11 k-points): 20 s on 4 vCPUs (AMD EPYC).", "Our DFT code, r²SCAN+rVV10 single point with density of states (9 atoms, 144 k-points, 1,152-point k-mesh for the density of states): 10 s on 16 vCPUs (AMD EPYC).", "Our DFT code, r²SCAN+rVV10+SOC single point with density of states (9 atoms, 144 k-points, 1,152-point k-mesh for the density of states): 27 s on 16 vCPUs (AMD EPYC).", "Our DFT code, r²SCAN+rVV10+SOC single point with band energies (9 atoms, 144 k-points, bands at 11 k-points): 14 s on 16 vCPUs (AMD EPYC).", "Together these used 45 vCPU-minutes."]}}